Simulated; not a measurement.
{"formula": "La3Ni4Al2", "space_group": "C2/m", "property": "electric field gradients and quadrupole couplings", "method": {"name": "r²SCAN", "program": "our DFT code", "known_error": "In our tests on 74 crystals, 83 quadrupole couplings of various elements lay typically 10% from the measured ones, and within 25% four times in five, though small ones can be far off."}, "notes": ["The gradients are for atoms at rest. Vzz is the tensor's principal value of largest size. A coupling is the size of eQVzz/h, for the isotope's tabulated quadrupole moment Q (Stone, IAEA, INDC(NDS)-0833, 2021). A site's number counts its element's sites in the structure's order."], "caution": "Some of these results are doubtful; see the notes after them.", "values": {"sites": {"La1": {"Vzz_1e21_V_per_m2": -13.5, "asymmetry": 0.61, "isotope": "139La", "quadrupole_coupling_size_MHz": 67.1, "highest_NQR_line_MHz": 13.8}, "La2": {"Vzz_1e21_V_per_m2": 7.2, "asymmetry": 0.45, "isotope": "139La", "quadrupole_coupling_size_MHz": 35.9, "highest_NQR_line_MHz": 7.53}, "Ni1": {"Vzz_1e21_V_per_m2": 5.43, "asymmetry": 0.7, "isotope": "61Ni", "quadrupole_coupling_size_MHz": 21.3, "highest_NQR_line_MHz": 11.5}, "Ni2": {"Vzz_1e21_V_per_m2": 7.47, "asymmetry": 0.08, "isotope": "61Ni", "quadrupole_coupling_size_MHz": 29.3, "highest_NQR_line_MHz": 14.6}, "Al": {"Vzz_1e21_V_per_m2": 3.01, "asymmetry": 0.33, "Vzz_axis": "at 83° to its shortest bond (to Ni)", "isotope": "27Al", "quadrupole_coupling_size_MHz": 10.7, "highest_NQR_line_MHz": 3.14}}}, "structure": {"cell": {"a": 10.344, "b": 4.234, "c": 8.251, "beta": 98.16}, "sites": [["La", "2a", 0, 0, 0], ["La", "4i", 0.3766, 0, 0.6184], ["Ni", "4i", 0.0878, 0, 0.643], ["Ni", "4i", 0.2574, 0, 0.911], ["Al", "4i", 0.3222, 0, 0.2075]], "relaxed_in": "r²SCAN", "starting_structure": "a calculated one from the Alexandria database"}, "ground_state": {"method": "r²SCAN", "program": "our DFT code", "energy_above_hull_meV_per_atom": 6, "magnetic_order": "none"}, "notes_on_the_results": {"notes": ["By Löwdin's projections, Al's p orbital along the axis of Vzz holds 0.76 electrons, and the two across it 0.88 each on average. These counts move charge from anions to cations, so they compare only between sites with like neighbours, and to about 0.03 electron. In our tests an imbalance of under 0.2 electron followed the gradient poorly.", "The gradient at Ni1 and Ni2 is less sure than the known error says. In our repeats of gradients over 0.3 × 10²¹ V/m² that passed our other checks, our DFT code's and VASP's sizes differed by over a quarter at 17 of 48 sites of Ni and 12 of 44 of Ir, against 4% of all others.", "At La1, La2, Ni1 and Ni2, a coarser mesh of k-points may change the gradient by up to a quarter, or by 0.04 × 10²¹ V/m² where it is small."]}, "run_times": {"this_property": ["Our DFT code, r²SCAN single point with electric field gradients, 2 runs (9 atoms): 25 s (1,176 k-points) and 47 s (2,430 k-points) on 16 vCPUs (AMD EPYC).", "Our DFT code, r²SCAN single point (9 atoms, 480 k-points): 16 s on 16 vCPUs (AMD EPYC).", "Together these used 23 vCPU-minutes."]}}